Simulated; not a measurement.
{"formula": "BaSrAu4", "space_group": "Immm", "property": "relaxed structure and formation energy", "method": {"name": "r²SCAN", "program": "our DFT code", "known_error": "On alloys and other crystals with few anions or none in our tests, it missed measured formation enthalpies by 0.05 eV per atom and volumes by 1.5% on average. Its competing phases and elements may have used any of our builds. Put on one zero, their energies agreed within 0.13 meV per atom in nine of ten, but about one magnetic run in fifty ended in another state."}, "notes": ["A learned potential took the relaxation's first steps, and DFT finished it. No distortion of lower symmetry was looked for, except any that an order of spins or orbitals brings, so the crystal may be unstable against one.", "The values with spin–orbit coupling rest on a further run, with no atom moved. All the others leave it out. In our tests on six compounds, our DFT code and VASP differed by 0.01 eV per atom on average in the coupling's effect on the formation energy.", "The hull is built from a list of measured and predicted phases of these elements, in the same method. Most of those were relaxed by a learned potential and then loosely by DFT, which in a few left the potential's cell as it was.", "In our tests the cohesive energies of 22 transition metals missed by 0.4 eV per atom on average, and a compound carries its elements' errors in proportion.", "The states at the Fermi level are averaged over about 0.1 eV.", "The formation energy is relative to bcc Ba, fcc Sr (ferromagnetic in r²SCAN, unlike the real metal; the moments lower that metal by about 8 meV per Sr atom) and fcc Au."], "caution": "Some of these results are doubtful; see the notes after them.", "structure": {"cell": {"a": 4.762, "b": 8.125, "c": 8.353}, "sites": [["Ba", "2a", 0, 0, 0], ["Sr", "2d", 0.5, 0, 0.5], ["Au", "8l", 0, 0.24, 0.3344]], "relaxed_in": "r²SCAN", "before_relaxation": {"source": "a calculated one from the Alexandria database", "space_group": "Immm", "cell": {"a": 4.784, "b": 8.183, "c": 8.517}, "sites": [["Ba", "2a", 0, 0, 0], ["Sr", "2d", 0.5, 0, 0.5], ["Au", "8l", 0, 0.2385, 0.3356]]}}, "values": {"formation_energy_eV_per_atom": -0.796, "energy_above_hull_meV_per_atom": 8, "cohesive_energy_eV_per_atom": 3.72, "band_gap_eV": 0.0, "states_at_fermi_level_per_eV_per_atom": 0.28, "unenhanced_sommerfeld_coefficient_mJ_per_K2_per_mol_of_atoms": 0.67, "density_g_per_cm3": 10.41, "volume_Å3_per_atom": 26.93, "magnetic_order": "none", "formation_energy_with_spin_orbit_eV_per_atom": -0.781, "band_gap_with_spin_orbit_eV": 0.0, "states_at_fermi_level_with_spin_orbit_per_eV_per_atom": 0.3, "dimensions_of_bonding": 3, "is_polar": false, "nearest_neighbours_Å": {"Au–Au": 2.77, "Sr–Au": 3.37, "Ba–Au": 3.41}, "neighbours": {"Ba": "12 Au (4 at 3.41 and 8 at 3.47 Å) and 2 Sr at 4.06 Å", "Sr": "12 Au (8 at 3.37 and 4 at 3.50 Å) and 2 Ba at 4.06 Å", "Au": "3 Au at 2.77 Å, 3 Sr (2 at 3.37 and 1 at 3.50 Å) and 3 Ba (1 at 3.41 and 2 at 3.47 Å)"}, "lowest_mixture_of_other_formulas": [{"formula": "BaAu2", "space_group": "P6/mmm", "share_of_atoms": 0.5, "formation_energy_eV_per_atom": -0.816, "structure_is_from": "the Materials Project"}, {"formula": "SrAu2", "space_group": "Imma", "share_of_atoms": 0.5, "formation_energy_eV_per_atom": -0.793, "structure_is_from": "the Materials Project"}], "energy_above_that_mixture_meV_per_atom": 8}, "notes_on_the_results": {"notes": ["Another structure of this formula, one built by analogy with a form of BaCaAu₄, in space group P6/mmm, lies 6 meV per atom below the crystal. That structure has a formation energy of −0.803 eV per atom and 27.1 Å³ per atom, and is listed with 6 atoms in its primitive cell. On its own mesh of k-points, that structure's gap is zero in r²SCAN.", "The relaxed crystal is itself among the listed phases, one from Alexandria.", "No lower state came from starting with parallel spins.", "Its electrons could fill whole bands, but these overlap the next by at least 1.63 eV."]}, "run_times": {"relaxation_and_ground_state": ["The learned potential PET-MAD, first guess at the structure, which DFT may not use (6 atoms): 17 s on 4 vCPUs (Intel Xeon).", "Our DFT code, r²SCAN single point, 5 runs (6 atoms): from 5 s (75 k-points, spin-polarised) to 17 s (540 k-points) on 4 vCPUs, summing to 51 s.", "Our DFT code, r²SCAN relaxation (6 atoms, 256 k-points, 4 steps): 20 s on 4 vCPUs (Intel Xeon).", "Our DFT code, r²SCAN single point with band energies (6 atoms, 288 k-points, bands at 224 k-points): 13 s on 16 vCPUs (Intel Xeon).", "Our DFT code, r²SCAN single point with density of states (6 atoms, 144 k-points, 1,152-point k-mesh for the density of states): 21 s on 4 vCPUs (AMD EPYC).", "Our DFT code, r²SCAN+SOC single point with density of states (6 atoms, 144 k-points, 1,152-point k-mesh for the density of states): 16 s on 16 vCPUs (AMD EPYC).", "Together these used 15 vCPU-minutes."]}}